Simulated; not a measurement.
{"title": "BH₃(g) + H* → BH₂* + H₂(g), at a surface Sn atom next to Ge on H-covered Ge(001)-2×1", "sort": "exchange with a surface group", "process": "epitaxy on Ge from the vapour, or its doping, pretreatment or contamination", "equation": "BH₃(g) + H* → BH₂* + H₂(g)", "surface": "H-covered Ge(001)-2×1: rows of dimers, eight to a cell. Each dangling bond bears H. The site is the two atoms of one dimer (Sn and Ge), which each bear H. The step takes place at the first of those two atoms. In the equation, * marks a group on the surface.", "molecules": ["borane"], "series": [{"series": "exchange with a surface group, as the site's atoms change (reaction: BH₃(g) + H* → BH₂* + H₂(g); crystal: Ge; face: (001)-2×1; cover of the other sites: H)", "what_changes": "the site's atoms", "here": "at a surface Sn atom next to Ge"}, {"series": "exchange with a surface group, as the reaction changes (crystal: Ge; face: (001)-2×1; cover of the other sites: H; at a surface Sn atom next to Ge)", "what_changes": "the reaction", "here": "BH₃(g) + H* → BH₂* + H₂(g)"}], "method": {"slab": "The slab has 7 atomic layers, and was built at the bulk's r²SCAN+rVV10 lattice constants. Its lowest two layers are held, as is the underside's ending of H. The top's reconstruction and cover were chosen, and weren't tested against others. For this record DFT relaxed all but the 64 held atoms of the slab's 160 (SnGe₁₁₁H₄₈), in a periodic cell of 16.00 by 16.00 Å at 90° (2.56 nm²) that is 25 Å high.", "dft": "Plane-wave PAW DFT in our DFT code, with a cutoff of 510 eV (around which the plane waves fade out), the single k-point (0.25, 0.25), Gaussian smearing of 0.02 eV and a dipole correction. Each gas is one molecule in a box, at the same cutoff. Structures were converged on r²SCAN+rVV10's own forces, to 0.03 eV/Å unless a doubt says otherwise, by our optimiser, in which a learned potential only chooses the next point. Each energy is then a single point with a search for lower electronic states, magnetic ones included. The values in HSE06-D3(BJ), rev-vdW-DF2, RPBE and ωB97M-V are such single points on r²SCAN+rVV10's structures, and not those methods' own minima or saddles. RPBE has no dispersion term, so can put a state that dispersion binds, as it does a large adsorbed molecule, far too high.", "search": "Paths were searched with the potential PET-MAD (PET-MAD-S 1.6, learned from r²SCAN without spin), with D3(BJ) added. From 1 choice of reacting atoms it relaxed 105 poses with the bonds half made, tried to climb from 11 of them to saddles, and drove the bonds from 10 other starts, and found 6 paths, repeats included. 2 of the lowest paths were then tried in DFT. The record gives one that runs downhill from the gas if there is one, and otherwise the lowest, preferring those without side reactions. A lower path, or another reaction altogether, may exist. Any barrier between the gas and the path's start wasn't searched for in DFT.", "clusters": "A value “on a cluster” is the slab's in ωB97M-V, plus the named method's less ωB97M-V's on H13BGe3Sn, which is cut from each structure around the reacting atoms, with H on its 8 cut bonds. A gas is its own cluster. Those runs are our DFT code's, all-electron and scalar-relativistic, with the functionals in x2c-TZVPPall with added diffuse functions, and with no counterpoise correction. CCSD(T) is on restricted Hartree–Fock orbitals, with a frozen core and frozen natural orbitals, in x2c-TZVPPall, and MP2 adds the step to x2c-QZVPPall with diffuse functions, without extrapolating. Whatever the cluster leaves out, such as most of a molecule's binding by dispersion, stays the hybrid's.", "zero_point_terms": "They are harmonic, from the vibrations of 10 atoms at and around the reacting bonds, with all the others held. Each is for r²SCAN+rVV10's own states, and needn't suit a method whose value is between others.", "warnings": "The optimiser's points go through the program's interface for dynamics, which can warn of a trajectory's energy whenever the search jumps to an unrelated structure. A real change of electronic state at a given structure shows against its single point, and is then listed as a doubt."}, "known_errors": ["This sort of step hasn't been checked against measurements. Where 17 of our saddles' energies from the gas were set against experiments, mostly for small molecules on silicon and metals, r²SCAN+rVV10 was off by 0.38 eV on average (70% of their mean size), and too low in 16. On the same structures the error was 0.30 eV (55%) in rev-vdW-DF2, 0.28 eV (51%) in RPBE.", "In 94 random steps of this kind, a second search with two to four times the tries found a path more than 0.1 eV lower, or one with no barrier, in 6, where barriers averaged 1.0 eV. Six slower ones hadn't ended, and neither search can find a mechanism that wasn't among its routes.", "On our structures, mostly of non-metals, VASP's single points repeated 133 of r²SCAN+rVV10's barriers to 0.008 eV on average (1% of their mean size), and 159 reaction energies to 0.012 eV (1%). A finer k-mesh moved such values by under 0.01 eV on average (under 1%), and by 0.17 eV at most.", "Energies are electronic ones, extrapolated to no smearing, with no zero-point, thermal or entropy terms and no spin–orbit coupling. They hold for this slab and coverage, and the slab's size wasn't varied for this case."], "reacting_bonds": {"site_and_mechanism": "the two bonds swap partners", "bonds_to_form": ["B161–Sn11", "H162–H159"], "bonds_to_break": ["B161–H162", "Sn11–H159"]}, "outcome": "No saddle was found. The path rose to a shallow minimum 1.02 eV above its start. So as far as it was followed, the step needs only the rise to the products apart. The rest of the way to the gas wasn't calculated.", "values": [{"quantity": "rise with no saddle", "definition": "The energy of the products apart less that of the path's start. r²SCAN+rVV10 found no saddle on the way. The other methods didn't test for one.", "eV": {"r²SCAN+rVV10": 1.03, "CCSD(T) on a cluster": 0.78, "HSE06-D3(BJ)": 1.06, "rev-vdW-DF2": 0.91, "RPBE": 0.8, "ωB97M-V": 0.89}, "agreement": "The slab's 4 methods with dispersion span 0.17 eV, or 17% of r²SCAN+rVV10's value.", "zero_point_term_to_add_eV": {"r²SCAN+rVV10": -0.2}}, {"quantity": "adsorption energy", "definition": "The energy of the path's start less that of the reactants apart. It's negative where the gas binds, before it reacts. Only places near the reacting sites were searched.", "eV": {"r²SCAN+rVV10": -1.03, "CCSD(T) on a cluster": -0.71, "HSE06-D3(BJ)": -1.05, "rev-vdW-DF2": -0.98, "RPBE": -0.76, "ωB97M-V": -0.77}, "agreement": "The slab's 4 methods with dispersion agree on the sign, and span 0.28 eV, or 27% of r²SCAN+rVV10's value. RPBE, without dispersion, has the same sign as r²SCAN+rVV10.", "zero_point_term_to_add_eV": {"r²SCAN+rVV10": 0.13}}, {"quantity": "reaction energy", "definition": "The energy of the products apart less that of the reactants apart. It's negative where the step releases energy. The surface after was relaxed from this path's end, and may not be in its lowest form.", "eV": {"r²SCAN+rVV10": -0.01, "CCSD(T) on a cluster": 0.06, "HSE06-D3(BJ)": 0.01, "rev-vdW-DF2": -0.07, "RPBE": 0.03, "ωB97M-V": 0.12}, "agreement": "The slab's 4 methods with dispersion disagree on the sign, and span 0.19 eV.", "zero_point_term_to_add_eV": {"r²SCAN+rVV10": -0.07}}, {"quantity": "reaction energy to the lowest product found", "definition": "The same equation's energy, to the lowest product of a separate search over sites and conformers, which a learned potential proposed and DFT relaxed. No path to that product was calculated. This case's series take this value. In it Sn11 is bonded to B161, Ge27, Ge23 and Ge12; B161 is bonded to H163, H164, Ge12 and Sn11.", "eV": {"r²SCAN+rVV10": -0.43, "HSE06-D3(BJ)": -0.41, "rev-vdW-DF2": -0.52, "RPBE": -0.33, "ωB97M-V": -0.14}, "agreement": "The slab's 4 methods with dispersion agree on the sign, and span 0.38 eV, or 88% of r²SCAN+rVV10's value. RPBE, without dispersion, has the same sign as r²SCAN+rVV10."}, {"quantity": "reaction energy before anything leaves", "definition": "The energy of the path's end less that of the reactants apart.", "eV": {"r²SCAN+rVV10": -0.02, "CCSD(T) on a cluster": 0.05, "HSE06-D3(BJ)": -0.01, "rev-vdW-DF2": -0.08, "RPBE": 0.03, "ωB97M-V": 0.11}, "agreement": "The slab's 4 methods with dispersion disagree on the sign, and span 0.19 eV.", "zero_point_term_to_add_eV": {"r²SCAN+rVV10": -0.04}}, {"quantity": "desorption energy of what leaves", "definition": "The energy of the products apart less that of the path's end. It includes the surface's relaxation afterwards, and no barrier to it was searched for.", "eV": {"r²SCAN+rVV10": 0.01, "CCSD(T) on a cluster": 0.01, "HSE06-D3(BJ)": 0.02, "rev-vdW-DF2": 0.01, "RPBE": 0.0, "ωB97M-V": 0.01}, "agreement": "The slab's 4 methods with dispersion agree on the sign, and span 0.01 eV.", "zero_point_term_to_add_eV": {"r²SCAN+rVV10": -0.04}}], "states": {"about": "All of these are r²SCAN+rVV10's, unless a key names another method. An atom's number is its place in the cell, and a bonded neighbour is any atom within about 1.3 times the sum of the covalent radii, which at a saddle can be a mere contact. Energies count from the surface before the step, with any arriving gas far away. Stiff vibrations are the harmonic ones above 1300 cm⁻¹, of the atoms around the reacting bonds alone. Bader's charges are left out where their basins were doubtful, and on a slab with covalent bonds between like atoms, where their signs can mislead. Löwdin's are on another scale, and are too positive by the electrons that their orbitals miss, as their mean shows. A slab's gap and edges are those of the whole thin slab at its k-points, surface states and underside included, so they aren't the material's own. Those points omit Γ, so they can overstate even the slab's gap, and serve only to compare states. Where a molecule has no bound empty level, its LUMO is a state of its box. The dipole is the whole cell's, and is positive where its positive end is on top.", "in_order": [{"state": "the surface before the step", "is": "a minimum", "lengths_Å": {"Sn11–H159": 1.72}, "stiff_vibrations_per_cm": [1851, 2052], "bonded_neighbours_Å": {"Sn11": "H159 1.72, Ge23 2.61, Ge27 2.61, Ge12 2.67", "H159": "Sn11 1.72"}, "loewdin_charges_e": {"Sn11": 0.34, "H159": -0.07, "mean of all atoms": 0.03}, "gap_eV": {"r²SCAN+rVV10": 1.78, "HSE06-D3(BJ)": 2.17}, "band_edges_from_the_vacuum_eV": {"r²SCAN+rVV10": {"highest_filled": -5.12, "lowest_empty": -3.34}, "HSE06-D3(BJ)": {"highest_filled": -5.29, "lowest_empty": -3.12}}, "dipole_e_Å": 0.19}, {"state": "the arriving gas", "is": "a molecule of BH₃", "lengths_Å": {"B161–H162": 1.19}, "stiff_vibrations_per_cm": [2560, 2691, 2692], "bonded_neighbours_Å": {"B161": "H163 1.19, H164 1.19, H162 1.19", "H162": "B161 1.19"}, "loewdin_charges_e": {"B161": 0.02, "H162": 0.06, "mean of all atoms": 0.05}, "homo_lumo_gap_eV": {"r²SCAN+rVV10": 6.27, "HSE06-D3(BJ)": 7.17}}, {"state": "the path's start", "is": "a minimum", "energy_eV": -1.03, "lengths_Å": {"B161–Sn11": 2.46, "H162–H159": 1.95, "B161–H162": 1.2, "Sn11–H159": 2.0}, "stiff_vibrations_per_cm": [2063, 2089, 2280, 2511, 2603], "bonded_neighbours_Å": {"Sn11": "H159 2.00, H163 2.16, B161 2.46, Ge27 2.62, Ge23 2.63, Ge12 2.67", "H159": "B161 1.27, Sn11 2.00", "B161": "H162 1.20, H164 1.20, H163 1.24, H159 1.27, Sn11 2.46", "H162": "B161 1.20"}, "loewdin_charges_e": {"Sn11": 0.61, "H159": 0.08, "B161": -0.56, "H162": 0.06, "mean of all atoms": 0.03}, "gap_eV": {"r²SCAN+rVV10": 1.78, "HSE06-D3(BJ)": 2.17}, "dipole_e_Å": -0.13, "other_bonds_since_the_reactants": "Sn11–H163 and H159–B161 formed"}, {"state": "the path's end", "is": "a minimum", "energy_eV": -0.02, "lengths_Å": {"B161–Sn11": 2.22, "H162–H159": 0.74, "B161–H162": 3.93, "Sn11–H159": 5.36}, "stiff_vibrations_per_cm": [2040, 2586, 2690, 4419], "bonded_neighbours_Å": {"Sn11": "B161 2.22, Ge27 2.62, Ge23 2.62, Ge12 2.70", "H159": "H162 0.74", "B161": "H163 1.19, H164 1.19, Sn11 2.22", "H162": "H159 0.74"}, "loewdin_charges_e": {"Sn11": 0.34, "H159": 0.03, "B161": -0.17, "H162": 0.05, "mean of all atoms": 0.03}, "gap_eV": {"r²SCAN+rVV10": 1.65, "HSE06-D3(BJ)": 2.07}, "dipole_e_Å": 0.21}, {"state": "the surface after the step", "is": "a minimum", "lengths_Å": {"B161–Sn11": 2.22}, "stiff_vibrations_per_cm": [2041, 2589, 2691], "bonded_neighbours_Å": {"Sn11": "B161 2.22, Ge27 2.62, Ge23 2.62, Ge12 2.70", "B161": "H163 1.19, H164 1.19, Sn11 2.22"}, "loewdin_charges_e": {"Sn11": 0.34, "B161": -0.16, "mean of all atoms": 0.03}, "gap_eV": {"r²SCAN+rVV10": 1.65, "HSE06-D3(BJ)": 2.07}, "band_edges_from_the_vacuum_eV": {"r²SCAN+rVV10": {"highest_filled": -5.11, "lowest_empty": -3.46}, "HSE06-D3(BJ)": {"highest_filled": -5.27, "lowest_empty": -3.21}}, "dipole_e_Å": 0.22}, {"state": "the leaving gas", "is": "a molecule of H₂", "lengths_Å": {"H162–H159": 0.74}, "stiff_vibrations_per_cm": [4429], "bonded_neighbours_Å": {"H159": "H162 0.74", "H162": "H159 0.74"}, "loewdin_charges_e": {"H159": 0.04, "H162": 0.04, "mean of all atoms": 0.04}, "homo_lumo_gap_eV": {"r²SCAN+rVV10": 10.91, "HSE06-D3(BJ)": 11.48}}]}, "structures": {"about": "Positions in Å of the reacting groups and the atoms that hold them, with the vacuum along +z. The slab is periodic in its plane, so two bonded atoms may be printed a cell apart. The minima and saddles are r²SCAN+rVV10's.", "the path's start": "Sn11 8.78 8.02 15.50; Ge12 11.44 7.99 15.39; Ge23 8.08 5.92 14.08; Ge27 8.07 10.10 14.07; H159 7.95 7.24 17.15; B161 8.04 8.31 17.83; H162 6.91 8.68 17.97; H163 8.69 9.22 17.30; H164 8.70 7.92 18.76", "the path's end": "Sn11 8.68 8.00 15.59; Ge12 11.38 8.00 15.38; Ge23 8.10 5.94 14.08; Ge27 8.10 10.06 14.08; H159 6.86 7.94 20.63; B161 8.39 7.99 17.79; H162 6.31 7.97 21.13; H163 8.32 9.02 18.38; H164 8.38 6.95 18.37"}, "run_times": ["relaxations with the learned potential PET-MAD and D3(BJ) (160 atoms): 27 s on 8 vCPUs (AMD EPYC).", "search for the step's paths with the learned potential PET-MAD and D3(BJ) (164 atoms): 3,185 s on 16 vCPUs (AMD EPYC).", "r²SCAN+rVV10 relaxation in our DFT code, with the learned potential PET-MAD choosing the steps, 6 runs (160 to 164 atoms): 149 to 459 s each on 16 vCPUs (AMD EPYC, Intel Xeon).", "r²SCAN+rVV10 single point in our DFT code, with a search for lower electronic states, 8 runs (160 to 164 atoms): 239 to 958 s each on 16 vCPUs (AMD EPYC, AMD EPYC 9755, Intel Xeon, Intel Xeon 6975P-C).", "r²SCAN+rVV10 relaxation of a molecule in our DFT code, with the learned potential PET-MAD choosing the steps, 2 runs (2 to 4 atoms): 16 to 18 s each on 8 vCPUs (AMD EPYC).", "r²SCAN+rVV10 single point of a molecule in our DFT code, with a search for lower electronic states, 2 runs (2 to 4 atoms): 19 to 20 s each on 8 vCPUs (AMD EPYC).", "r²SCAN+rVV10 search for saddles and their ends in our DFT code, with the learned potential PET-MAD choosing the steps (164 atoms): 11,672 s on 16 vCPUs (AMD EPYC).", "search for the lowest product with the learned potential PET-MAD and D3(BJ) (164 atoms): 194 s on 16 vCPUs (Intel Xeon).", "rev-vdW-DF2 single point in our DFT code, with a search for lower electronic states, 2 runs (160 to 162 atoms): 176 to 580 s each on 16 vCPUs (AMD EPYC, Intel Xeon).", "RPBE single point in our DFT code, with a search for lower electronic states, 2 runs (160 to 162 atoms): 149 to 155 s each on 16 vCPUs (AMD EPYC).", "HSE06-D3(BJ) single point in our DFT code, with a search for lower electronic states, 2 runs (160 to 162 atoms): 43 to 48 s each on one H100.", "ωB97M-V single point in our DFT code, with a search for lower electronic states, 2 runs (160 to 162 atoms): 109 to 125 s each on one H100.", "rev-vdW-DF2 single point of a molecule in our DFT code, with a search for lower electronic states, 2 runs (2 to 4 atoms): 8 to 9 s each on 8 vCPUs (AMD EPYC).", "RPBE single point of a molecule in our DFT code, with a search for lower electronic states, 2 runs (2 to 4 atoms): 5 to 6 s each on 8 vCPUs (AMD EPYC).", "HSE06-D3(BJ) single point of a molecule in our DFT code, with a search for lower electronic states, 2 runs (2 to 4 atoms): 8 to 12 s each on 8 vCPUs (AMD EPYC).", "ωB97M-V single point of a molecule in our DFT code, with a search for lower electronic states, 2 runs (2 to 4 atoms): 25 s each on 8 vCPUs (AMD EPYC).", "rev-vdW-DF2 single points on 3 structures in our DFT code, with a search for lower electronic states (164 atoms): 498 s on 16 vCPUs (AMD EPYC).", "RPBE single points on 3 structures in our DFT code, with a search for lower electronic states (164 atoms): 1,399 s on 16 vCPUs (Intel Xeon).", "HSE06-D3(BJ) single points on 3 structures in our DFT code, with a search for lower electronic states (164 atoms): 121 s on one H100.", "ωB97M-V single points on 3 structures in our DFT code, with a search for lower electronic states (164 atoms): 353 s on one H100.", "r²SCAN+rVV10 force constants by finite differences in our DFT code, 4 runs (160 to 164 atoms): 1,091 to 2,376 s each on 16 vCPUs (AMD EPYC).", "r²SCAN+rVV10 force constants by finite differences in our DFT code, 2 runs (2 to 4 atoms): 20 to 39 s each on 8 vCPUs (AMD EPYC).", "single points of a molecule or a capped cluster in HSE06-D3(BJ), ωB97M-V, r²SCAN+rVV10, in a triple-zeta basis, in our DFT code, 6 runs (2 to 18 atoms): 3 to 23 s each on 8 vCPUs (AMD EPYC, Intel Xeon).", "CCSD(T) of a molecule or a capped cluster in a triple-zeta basis, with MP2 in a quadruple-zeta one, in our DFT code, 4 runs (14 to 18 atoms): 40 to 94 s each on 16 vCPUs (AMD EPYC, Intel Xeon).", "CCSD(T) of a molecule or a capped cluster in a triple-zeta basis, with MP2 in a quadruple-zeta one, in our DFT code, 2 runs (2 to 4 atoms): 3 to 4 s each on 8 vCPUs (AMD EPYC)."]}